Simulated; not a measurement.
{"formula": "C14H36Cd2Cl8N6", "space_group": "P-1", "property": "orbital make-up of the electronic states", "method": {"name": "r²SCAN+rVV10, with Löwdin's projections of the states", "program": "our DFT code", "known_error": "In our tests on 61 crystals, our DFT code and VASP agreed within 0.05 eV on a centre and 1 point on a share nine times in ten, but another choice of orbitals often changes a share by 10 to 60% of itself, and typically moves a centre by 0.1 eV, or by 0.3 for an early metal's d and 0.7 for a metal's p."}, "notes": ["Our DFT code projects the states on free atoms' orbitals, made orthogonal by Löwdin's method, and our own script averages over energy, so counts and shares are approximate.", "A shell's centre is the mean energy of the middle 80% of its filled states, over all its element's atoms, and its marks are the means around their 10% and 90% points. Its count includes its share of the bonds, so a formally empty shell has one too.", "In our tests against measurement (in arXiv:1505.05245 and arXiv:2007.11150), r²SCAN put the d states of Zn and Cd 1.6 to 3.2 eV too high.", "Energies are from the valence-band top, and states are counted down to −12 eV, or −17 for Cd 4d. A shell may have gaps between its marks, so its centre is a mean and needn't be a level. Weight in a distant band can pull a mark far out, and the centre too.", "The shares of the highest filled and the lowest empty state are means over any states that are degenerate with them. Those within 0.3 eV can differ, since a flatter band nearby can outweigh that state.", "The remaining notes are on the crystal's structure and ground state.", "In a crystal of molecules, the gap in r²SCAN+rVV10 was typically 35 to 45% narrower than by G₀W₀ in our tests."], "caution": "Some of these results are doubtful; see the notes after them.", "values": {"filled_shells": {"N 2p": {"electrons_per_atom": 3.6, "centre_eV": -6.91, "lower_mark_eV": -10.8, "upper_mark_eV": -1.1}, "H 1s": {"electrons_per_atom": 0.6, "centre_eV": -5.92, "lower_mark_eV": -10.4, "upper_mark_eV": -3.0}, "Cd 4d": {"electrons_per_atom": 10.0, "centre_eV": -7.36, "lower_mark_eV": -7.4, "upper_mark_eV": -6.7}, "C 2p": {"electrons_per_atom": 2.9, "centre_eV": -5.59, "lower_mark_eV": -9.1, "upper_mark_eV": -3.2}, "Cl 3p": {"electrons_per_atom": 5.7, "centre_eV": -1.83, "lower_mark_eV": -3.3, "upper_mark_eV": -1.3}}, "shares_within_0.3_eV_of_the_valence_band_top_percent": {"N 2p": 59, "H 1s": 16, "C 2p": 9, "Cl 3p": 9, "the rest": 7}, "shares_within_0.3_eV_of_the_conduction_band_bottom_percent": {"Cl 3p": 18, "H 1s": 9, "C 2p": 3, "N 2p": 1, "the rest": 69}, "shares_of_the_highest_filled_state_percent": {"N 2p": 54, "H 1s": 17, "Cl 3p": 13, "C 2p": 10, "the rest": 6}, "shares_of_the_lowest_empty_state_percent": {"Cl 3p": 16, "H 1s": 11, "C 2p": 3, "N 2p": 1, "the rest": 68}}, "structure": {"cell": {"a": 8.293, "b": 9.305, "c": 9.416, "alpha": 94.39, "beta": 102.26, "gamma": 91.18}, "sites": [["N", "2i", 0.0179, 0.306, 0.2769], ["N", "2i", 0.1513, 0.9256, 0.6538], ["N", "2i", 0.3476, 0.6784, 0.7029], ["H", "2i", 0.0158, 0.0594, 0.7778], ["H", "2i", 0.0195, 0.7032, 0.6262], ["H", "2i", 0.0613, 0.5491, 0.8818], ["H", "2i", 0.1178, 0.3774, 0.2988], ["H", "2i", 0.1019, 0.1661, 0.1244], ["H", "2i", 0.1232, 0.1263, 0.5597], ["H", "2i", 0.1586, 0.9488, 0.8778], ["H", "2i", 0.1585, 0.9741, 0.4458], ["H", "2i", 0.1588, 0.7209, 0.9214], ["H", "2i", 0.1824, 0.1402, 0.3095], ["H", "2i", 0.2179, 0.4831, 0.6945], ["H", "2i", 0.2711, 0.6963, 0.6041], ["H", "2i", 0.3479, 0.5373, 0.8664], ["H", "2i", 0.3712, 0.0457, 0.7641], ["H", "2i", 0.3764, 0.8219, 0.8932], ["H", "2i", 0.3812, 0.9445, 0.6012], ["H", "2i", 0.4479, 0.628, 0.6767], ["H", "2i", 0.4597, 0.1718, 0.1979], ["Cd", "2i", 0.341, 0.6708, 0.2855], ["C", "2i", 0.0683, 0.9523, 0.7754], ["C", "2i", 0.0706, 0.1603, 0.2305], ["C", "2i", 0.0922, 0.0108, 0.5298], ["C", "2i", 0.117, 0.6356, 0.8347], ["C", "2i", 0.2586, 0.574, 0.7752], ["C", "2i", 0.3308, 0.9431, 0.6995], ["C", "2i", 0.4065, 0.821, 0.7861], ["Cl", "2i", 0.0937, 0.6411, 0.3973], ["Cl", "2i", 0.2938, 0.8847, 0.1491], ["Cl", "2i", 0.3063, 0.4415, 0.1278], ["Cl", "2i", 0.4046, 0.3162, 0.5229]], "relaxed_in": "r²SCAN+rVV10", "starting_structure": "a measured one from the Crystallography Open Database"}, "ground_state": {"method": "r²SCAN+rVV10", "program": "our DFT code", "energy_above_hull_meV_per_atom": 138, "magnetic_order": "none"}, "notes_on_the_results": {"notes": ["What a shell has below the lowest energy that is counted, as in the 2s bands of N, O and F, is left out, so its count can be short. That limit may run through a band here, so the marks and centres of N 2p and H 1s may depend on it.", "The rest of the states lies in shells that aren't named, such as most elements' outer s, or in no orbital, as between the atoms. At the conduction-band bottom it is so large that the named shells are a poor description. Most metals' empty p shells aren't projected on, so their neighbours' counts and shares take in part of that weight."]}, "run_times": {"this_property": ["Our DFT code, r²SCAN+rVV10 single point with density of states (66 atoms, 3×3×3 k-mesh, 252-point k-mesh for the density of states): 3.1 min on 16 vCPUs (Intel Xeon)."]}}